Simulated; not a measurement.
{"formula": "FePO4", "space_group": "Pbca", "property": "altermagnetism and spin splitting", "method": {"name": "r²SCAN+U (U = 2.5 eV on Fe)", "program": "dft", "known_error": "Its classing of a given order agreed with a second analysis for all 137 antiferromagnets in our tests, so it is as sure as the calculated order and structure."}, "notes": ["These values belong to the calculated collinear order, which may well not be the real one, and another order would have others.", "In the calculated order, spins are opposed in all of the Fe–Fe pairs at 4.55 Å and in none at 4.76 Å. The real crystal's pattern can be another.", "The remaining notes are on the crystal's structure and ground state.", "A real form can lie above another if it is made at high pressure or temperature. DFT can also misrank two forms, as r²SCAN puts rutile above anatase, and hcp Co above bcc.", "In our tests on oxides, the gap in r²SCAN with a U missed measured ones by 0.5 eV on average, and was about as often too wide as too narrow.", "r²SCAN+U can choose the wrong magnetic order, or give one to a crystal that really has none."], "caution": "The crystal's structure or ground state is in some doubt; see the notes after the results.", "values": {"is_altermagnet": false, "largest_spin_moment_within_a_sphere_μB": 3.85, "best_other_order_less_best_altermagnet_meV_per_magnetic_atom": -1.1}, "measured": ["Measured on FePO4 (Pnma): ordered moment 4.15 μB (for Fe, at 2 K, by neutron diffraction, on a powder)."], "structure": {"cell": {"a": 8.724, "b": 9.284, "c": 9.416}, "sites": [["Fe", "8c", 0.0688, 0.2126, 0.1015], ["P", "8c", 0.1179, 0.6166, 0.6774], ["O", "8c", 0.0202, 0.1578, 0.9161], ["O", "8c", 0.1029, 0.6954, 0.8199], ["O", "8c", 0.1178, 0.0463, 0.204], ["O", "8c", 0.2325, 0.1586, 0.6033]], "relaxed_in": "r²SCAN+U (U = 2.5 eV on Fe)", "starting_structure": "a measured one from the Crystallography Open Database"}, "ground_state": {"method": "r²SCAN+U", "program": "dft", "energy_above_hull_meV_per_atom": 30, "magnetic_order": "antiferromagnetic"}, "notes_on_the_results": {"notes": ["It isn't an altermagnet, since an inversion takes one spin's atoms to the other's, which makes the two spins' bands the same at every k-point. Of the orders that were searched, the best altermagnet lies 1.1 meV per Fe higher. That compares the best order of each sort on the structure and k-points of the search's rougher runs, and so leaves out what each gains by relaxing.", "The remaining notes are on the crystal's structure and ground state.", "The crystal lies 30 meV per atom above another structure of this formula, one from the Materials Project in space group P-1.", "Another structure of this formula, a measured one (COD 1518115) in space group P3_121, lies 13 meV per atom below the crystal."]}}